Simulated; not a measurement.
{"formula": "Ba2Cu3O4Cl2", "space_group": "I4/mmm", "property": "relaxed structure and ground state", "method": {"name": "revPBE+D3", "program": "dft", "in_general": "The crystal is relaxed with density functional theory in a plane-wave PAW code, using revPBE+D3, with spin. That is revPBE, a GGA functional, with the D3(BJ) correction for dispersion forces. DFT starts from a learned potential's guess (PET-MAD or PET-OMat) where that lies near the starting structure, and from the starting structure too where the guess goes far. A few collinear magnetic orders are tried wherever a moment survives, and the relaxation keeps the starting symmetry unless such an order lowers it. All this is at 0 K, for perfectly ordered crystals, without zero-point energy, spin–orbit coupling or a Hubbard U.", "caveats": ["The ground state's runs didn't search the filling of the open d or f shell, so a state of lower energy, perhaps with a gap, may have been missed."]}, "structure": {"cell": {"a": 5.556, "c": 13.585}, "sites": [["Ba", "4e", 0, 0, 0.3579], ["Cu", "2a", 0, 0, 0], ["Cu", "4c", 0, 0.5, 0], ["O", "8h", 0.2459, 0.2459, 0], ["Cl", "4d", 0, 0.5, 0.25]], "relaxed_in": "revPBE+D3", "starting_structure": "a measured one from the Crystallography Open Database", "before_relaxation": {"space_group": "I4/mmm", "cell": {"a": 5.517, "c": 13.808}, "sites": [["Ba", "4e", 0, 0, 0.36], ["Cu", "2a", 0, 0, 0], ["Cu", "4c", 0, 0.5, 0], ["O", "8h", 0.25, 0.25, 0], ["Cl", "4d", 0, 0.5, 0.25]]}}, "values": {"volume_Å3_per_atom": 19.06, "density_g_per_cm3": 4.75, "formation_energy_eV_per_atom": -1.45, "band_gap_eV": 0.0, "magnetic_order": "ferromagnetic", "net_spin_moment_μB_per_formula_unit": 0.73, "largest_atomic_spin_moment_μB": 0.43}, "measured": ["Measured at an unlisted temperature: a = 5.517 Å and c = 13.808 Å (Kipka and Müller-Buschbaum, Zeitschrift für anorganische und allgemeine Chemie, 1976; COD 2002172). The relaxed volume is 0.2% smaller. In the measured cell, the relaxed fractional coordinates put every atom within 0.04 Å of its measured place."], "notes_on_the_results": {"notes": ["Relaxed Ba₂Cu₃O₄Cl₂: space group I4/mmm, 11 atoms in the primitive cell, 19.06 Å³ per atom, 4.75 g/cm³", "Neighbours: Ba has 4 O at 2.78 Å and 4 Cl at 3.14 Å. Cu1 has 4 O at 1.93 Å [CuO₄ square]. Cu2 has 4 O at 1.96 Å [CuO₄ square]. O has 3 Cu (1 at 1.93 and 2 at 1.96 Å) and 2 Ba at 2.78 Å. Cl has 4 Ba at 3.14 Å. The shortest Cu–Cu distance is 2.78 Å, Ba–Cu 3.38 Å and Ba–Ba 3.86 Å.", "Formation energy: −1.450 eV per atom, from bcc Ba (space group Im-3m), fcc Cu (space group Fm-3m), O₂ molecules and Cl₂ molecules.", "Magnetism: undecided, since the lowest states are too close to rank with confidence. One has opposed spins and no net moment, and the results here are for another, which is ferromagnetic, with a net moment of 0.73 μB per formula unit (μ₀M = 0.041 T). The moments within atomic spheres, whose radii are about 0.4 of each atom's shortest bond and so grow with it, are Cu1 0.43, O 0.06 μB.", "This is the lowest state found from nine collinear starts. On the structure relaxed from parallel spins, rougher runs with fewer k-points give the states these energies in meV per magnetic atom: parallel (0.2 to 0.5 μB on Cu), −4.2; this order, −0.2; parallel, 0. With the full k-points, and relaxed only where that promised a gain, the best other state lies within 0.1 meV per magnetic atom of it. The list leaves out further states, from +1.3 up. The atoms that count as magnetic here are 1/3 of the Cu.", "Band gap (revPBE+D3): none, so it is a metal. Its electrons could fill whole bands, but these overlap the next by at least 0.83 eV. The density of states at the Fermi level, averaged over about 0.1 eV, is 0.23 per eV per atom. Its spin polarisation is 42%, in favour of the majority spin."]}, "run_times": {"this_calculation": ["revPBE+D3 single point, 11 runs: from 8 s (11 atoms, 147 k-points, light settings) to 36 s (11 atoms, 512 k-points, spin-polarised) on 4 vCPUs (AMD EPYC), summing to 3.3 min.", "revPBE+D3 single point, 2 runs (spin-polarised): 14 s (22 atoms, 256 k-points) and 88 s (11 atoms, 512 k-points) on 16 vCPUs.", "revPBE+D3 relaxation (11 atoms, 200 k-points, spin-polarised, 6 steps): 28 s on 16 vCPUs (AMD EPYC).", "revPBE+D3 single point (22 atoms, 64 k-points, spin-polarised, light settings): 25 s on 4 vCPUs (AMD EPYC).", "revPBE+D3 single point with band energies (11 atoms, 512 k-points, bands at 111 k-points, spin-polarised): 39 s on 16 vCPUs (Intel Xeon).", "s-dftd3, D3 dispersion energies at several volumes (11 atoms): 1 s on 4 vCPUs (Intel Xeon).", "Together these used 60 vCPU-minutes."]}}